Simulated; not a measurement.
{"formula": "Re6CoPd", "space_group": "P-6m2", "property": "optical response and colour of a metal", "method": {"name": "r²SCAN", "program": "dft", "known_error": "In our tests on 21 metals, its reflectance near 633 nm missed the measured one by 4 percentage points in the median, but by 19 to 28 in copper, TiN and AuAl₂, and in an earlier test by 38 in VN."}, "notes": ["The spectrum is that of independent particles, without local fields or spin–orbit coupling. The free electrons' damping isn't calculated, but taken as 0.1 eV. The transitions between bands are smeared by 0.1 eV, and their lifetimes, which would smooth peaks and dips, are left out.", "A reflectance is a flat surface's at normal incidence, and the colour is that of its mirror reflection in daylight. They and ε are means over polarisations. The film is free-standing and has that mean ε, and the sunlight is AM1.5G. The sphere is far smaller than the wavelength, and a value for a range is a mean over photon energy. The dip is the lowest clear local minimum from 390 to 750 nm, and its place is only rough.", "These are the figures of the magnetic order that is given, and can change much with that order. The plasma energy and colour can be far off if the moments are false.", "The lowest plasmon is taken as the first energy at which ε₁ rises through zero with an ε₂ under 2, or under 5 if that zero is sharp. The strongest peak of energy loss can lie far higher. Over 8 eV ε₁ often grazes zero, so the plasmon can be many eV wide, and another zero could have counted. Its energy hasn't been tested against measurement.", "The remaining notes are on the crystal's structure and ground state.", "r²SCAN puts the magnetic metals Cr, Fe and Co too low in energy beside many of their compounds, so one that has been made can seem unstable, most of all where that element is among its competing phases."], "caution": "The crystal's structure or ground state is in some doubt; see the notes after the results.", "values": {"unscreened_plasma_energy_of_free_electrons_eV": 4.69, "least_unscreened_plasma_energy_over_polarisations_eV": 4.39, "polarisation_of_plasmon_and_onset": "along c", "lowest_plasmon_eV": 14.76, "interband_onset_eV": null, "reflectance_percent": {"450 nm": 62, "550 nm": 58, "633 nm": 56, "650 nm": 57}, "permittivity_at_633_nm": {"ε1": 9.5, "ε2": 30}, "dip_in_reflectance": {"wavelength_nm": 600, "reflectance_percent": 55}, "interband_ε2": {"0.5 eV": 92, "0.75 eV": 61, "1 eV": 43, "1.25 eV": 38, "1.5 eV": 35, "2 eV": 28, "3 eV": 38, "5 eV": 15}, "colour_CIELAB": {"L*": 80, "a*": -1, "b*": -4, "C*": 4}, "sunlight_absorbed_by_an_opaque_piece_percent": 37, "daylight_through_a_10_nm_film_percent": 12, "width_of_hyperbolic_range_eV": 0.0, "absorption_of_a_small_sphere_in_water_um2_per_um3": {"400 to 700 nm": 6.4, "700 to 1350 nm": 3.5}, "mean_interband_ε2_from_800_to_2500_nm": 51}, "structure": {"cell": {"a": 5.45, "c": 4.367}, "sites": [["Re", "3j", 0.505, 0.495, 0], ["Re", "3k", 0.8316, 0.1684, 0.5], ["Co", "1a", 0, 0, 0], ["Pd", "1d", "1/3", "2/3", 0.5]], "relaxed_in": "r²SCAN", "starting_structure": "a calculated one from the Open Quantum Materials Database"}, "ground_state": {"method": "r²SCAN", "program": "dft", "energy_above_hull_meV_per_atom": 18, "magnetic_order": "ferromagnetic", "kind_of_order_is_decided_in_this_method": false}, "notes_on_the_results": {"notes": ["The free electrons' plasma energy is 4.69 eV (4.4 across c and 5.2 along c). The plasmon is given for light polarised along c, where the crystal conducts best. That polarisation's ε₁ first rises through zero at 1.56 eV, but with an ε₂ of 32 that is too damped to count as a plasmon. The lowest zero that is sharp, or has little loss, is the plasmon at 14.76 eV.", "Up to 8 eV, the mean ε₂ of the transitions between bands has a local peak of 38 at 2.7 eV. For light polarised along c, the ε₂ of the transitions between bands is already over 1 at 0.3 eV, the lowest energy that is looked at, so no onset is given. A clear window, in which it stays under 1 just above the plasmon, is looked for only where the plasmon lies under 5 eV.", "The absorption of a small sphere of it in water has no strong, clear peak between 0.5 and 5 eV, but rises to 32 μm² per μm³ by 5 eV. The sphere's plasmon needs ε₁ near −3.5 and a small ε₂.", "From 1.02 eV to 1.56 eV, ε₁ is negative for one polarisation and positive for another, and that is the widest of several such stretches. But to count as hyperbolic it has to be larger in size than ε₂ in both, and no such range is 0.05 eV wide. Within that stretch it comes nearest at 1.17 eV, where ε is 7.6 + 39i across c and −8.2 + 43i along c.", "The remaining notes are on the crystal's structure and ground state.", "The magnetic order is undecided, since the lowest states are too close to rank with confidence. DFT often gives a metal weak moments that the real one lacks, so this one's may not be real."]}, "run_times": {"this_property": ["r²SCAN single point with independent-particle optics (8 atoms, 891 k-points, 139 bands, k·p interpolation between the k-points, spin-polarised): 6.6 min on 4 vCPUs (Intel Xeon)."]}}